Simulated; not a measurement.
{"formula": "Na2SiO3", "space_group": "Cmc2_1", "property": "relaxed structure and ground state", "method": {"name": "BLYP", "program": "dft", "in_general": "The crystal is relaxed with density functional theory in a plane-wave PAW code, using BLYP, a GGA functional, with spin. DFT starts from a learned potential's guess (PET-MAD or PET-OMat) where that lies near the starting structure, and from the starting structure too where the guess goes far. A few collinear magnetic orders are tried wherever a moment survives, and the relaxation keeps the starting symmetry unless such an order lowers it. All this is at 0 K, for perfectly ordered crystals, without zero-point energy, spin–orbit coupling, a Hubbard U or long-range dispersion forces."}, "values": {"volume_Å3_per_atom": 13.49, "density_g_per_cm3": 2.5, "formation_energy_eV_per_atom": -2.459, "band_gap_eV": 3.88, "least_direct_gap_eV": 4.16, "magnetic_order": "none"}, "structure": {"cell": {"a": 10.657, "b": 6.181, "c": 4.914}, "sites": [["Na", "8b", 0.1655, 0.1607, 0], ["Si", "4a", 0, 0.3423, 0.4667], ["O", "4a", 0, 0.4175, 0.1331], ["O", "8b", 0.1293, 0.2119, 0.5208]], "relaxed_in": "BLYP", "starting_structure": "a measured one from the Crystallography Open Database", "before_relaxation": {"space_group": "Cmc2_1", "cell": {"a": 10.43, "b": 6.02, "c": 4.81}, "sites": [["Na", "8b", 0.166, 0.161, 0], ["Si", "4a", 0, 0.334, 0.437], ["O", "4a", 0, 0.423, 0.105], ["O", "8b", 0.13, 0.214, 0.5]]}}, "measured": ["Measured at an unlisted temperature: a = 10.430 Å, b = 6.020 Å and c = 4.810 Å (Grund and Pizy, Acta Crystallographica 5, 837, 1952; COD 2310858). The relaxed volume is 7.2% larger. In the measured cell, the relaxed fractional coordinates put every atom within 0.09 Å of its measured place."], "notes_on_the_results": {"notes": ["Relaxed Na₂SiO₃: space group Cmc2_1, 12 atoms in the primitive cell, 13.49 Å³ per atom, 2.50 g/cm³", "Neighbours: Na has 5 O at 2.33 to 2.61 Å [distorted NaO₅ trigonal bipyramid]. Si has 4 O (2 at 1.62, 1 at 1.69 and 1 at 1.70 Å) [SiO₄ tetrahedron, angles 103 to 117°]. O1 has 2 Si at 1.69 and 1.70 Å (135° apart) and 2 Na at 2.46 Å. O2 has 1 Si at 1.62 Å and 4 Na at 2.33 to 2.61 Å. The shortest Na–Si distance is 3.10 Å, Si–Si 3.14 Å and Na–Na 3.16 Å.", "Formation energy: −2.459 eV per atom, from bcc Na (space group Im-3m), Si (space group Fd-3m) and O₂ molecules.", "Magnetism: no moments survive from a start with parallel spins.", "Band gap (BLYP): 3.88 eV, indirect, from the zone-boundary point k = (0, 0, 0.5) to Γ. The least direct gap is 4.16 eV, at Γ. Here k is in the reciprocal axes of the conventional cell."]}, "run_times": {"this_calculation": ["BLYP single point, 2 runs (12 atoms): 9 s (72 k-points, spin-polarised) and 14 s (252 k-points) on 4 vCPUs (Intel Xeon).", "BLYP relaxation (12 atoms, 72 k-points, 7 steps): 11 s on 4 vCPUs (Intel Xeon).", "BLYP single point with band energies, 4 runs (12 atoms, 75 k-points): from 6 s (bands at 4 k-points) to 29 s (bands at 87 k-points) on 4 vCPUs (Intel Xeon), summing to 51 s.", "Together these used 5.7 vCPU-minutes."]}}